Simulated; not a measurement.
{"formula": "Ba2AlAsSe5", "space_group": "Pnma", "property": "refractive index and optical absorption", "method": {"name": "r²SCAN+rVV10 by independent particles, moved to HSE06's gap, without excitons, local fields, phonons or spin–orbit coupling", "program": "dft", "known_error": "In our tests on 54 crystals with direct gaps over 1.2 eV, it missed the refractive index measured below the gap by 3% on average, while Abbe numbers were about a quarter too high, and absorption near the edge was often only half the measured."}, "notes": ["The onsets share the error of HSE06's gap. In our tests on 150 semiconductors to which it gave 1 to 4 eV, HSE06 missed the measured gap by 0.3 eV on average, and was up to about 1 eV too narrow in ionic ones.", "Coordinates of k are in the reciprocal axes of the conventional cell.", "The remaining notes are on the crystal's structure and ground state.", "The gap in r²SCAN+rVV10 is typically 20 to 30% too narrow, by our tests."], "caution": "Some of these results are doubtful; see the notes after them.", "values": {"refractive_index_at_long_wavelengths": 2.44, "electronic_permittivity": 5.98, "refractive_index_at_589_nm": 2.62, "refractive_index_at_589_nm_by_polarisation": {"along a": 2.57, "along b": 2.66, "along c": 2.63}, "birefringence_at_long_wavelengths": 0.063, "birefringence_at_589_nm": 0.091, "abbe_number": 10, "onset_of_direct_absorption_at_1_per_μm_eV": 3.11, "onset_above_band_gap_eV": 0.21, "onset_of_direct_absorption_at_10_per_μm_eV": 3.29, "direct_absorption_at_589_nm_per_μm": 0, "efficiency_of_an_ideal_solar_cell_0.5_μm_thick_by_direct_absorption_percent": 3.5}, "structure": {"cell": {"a": 12.698, "b": 8.993, "c": 9.229}, "sites": [["Ba", "8d", 0.174, 0.0064, 0.1322], ["Al", "4c", 0.4029, 0.25, 0.3334], ["As", "4c", 0.4614, 0.25, -0.0039], ["Se", "4c", 0.0097, 0.25, 0.9606], ["Se", "4c", 0.2237, 0.25, 0.3977], ["Se", "4c", 0.2871, 0.25, 0.8966], ["Se", "8d", 0.0578, 0.5458, 0.6731]], "relaxed_in": "r²SCAN+rVV10", "starting_structure": "a guess, made by putting other elements into another crystal's structure, and relaxing or resizing it with learned potentials"}, "ground_state": {"method": "r²SCAN+rVV10", "program": "dft", "energy_above_hull_meV_per_atom": 0, "magnetic_order": "none"}, "notes_on_the_results": {"notes": ["Every transition is moved up by 0.54 eV, which makes the least direct gap 2.98 eV, as in HSE06. The band gap in HSE06 is 2.90 eV, and without phonons nothing is absorbed between the two.", "The transition across r²SCAN+rVV10's least direct gap, at a point near k = (0, 0, 0.22), is weak: its Kane energy 2|p|²/m is 0.08 eV, as a mean over polarisations (0.06 along a, 0.00 along b and 0.18 along c). That is summed over the 2 transitions within about 0.03 eV of the lowest. The first transition at that point whose mean Kane energy is 1 eV or more lies 0.99 eV higher.", "The polarisations' onsets lie close together: their spread, from where one reaches 1 per μm to where all do, is 0.05 eV.", "Up to 10 eV, the mean ε₂, smoothed by 0.1 eV, has peaks of 6.6 at 4.3 eV and 9.8 at 6.3 eV.", "Sunlight (AM1.5G) offers 2.4 mA/cm² above the band gap of 2.90 eV, of which a film 500 nm thick on a mirror, with no reflection at its front, absorbs 1.5 by direct transitions. With only the radiative loss of a perfect absorber with that gap, a film's efficiency would be 3.5%.", "Spin–orbit coupling, which is left out, narrows the band gap by 0.07 eV, and may move the onsets by as much."]}, "run_times": {"this_property": ["HSE06 single point with band energies (36 atoms, 4 k-points, bands at 5 k-points): 71 s on 32 vCPUs (Intel Xeon).", "r²SCAN+rVV10 single point with independent-particle optics (36 atoms, 24 k-points, 461 bands, k·p interpolation between the k-points): 3.5 min on 16 vCPUs (Intel Xeon).", "r²SCAN+rVV10 single point with independent-particle optics (36 atoms, 24 k-points, 1 k-point for the optics, 107 empty bands): 64 s on 16 vCPUs (Intel Xeon).", "Together these used 1.8 vCPU-hours."]}}